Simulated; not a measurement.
{"formula": "Ni6InBi", "space_group": "P4/mmm", "property": "band gap", "method": {"name": "HSE06, without phonons or spin–orbit coupling", "program": "dft", "known_error": "In our tests HSE06 closed several narrow gaps, of up to 0.3 eV, and an optical one of 0.75 eV. A zero can also be false where the real crystal has a lower symmetry."}, "notes": ["The run keeps the crystal's symmetry, so it could miss a gap that needs orbitals or charges to order."], "caution": "Some of these results are doubtful; see the notes after them.", "structure": {"cell": {"a": 3.738, "c": 7.474}, "sites": [["Ni", "1a", 0, 0, 0], ["Ni", "1b", 0, 0, 0.5], ["Ni", "4i", 0, 0.5, 0.2449], ["In", "1c", 0.5, 0.5, 0], ["Bi", "1d", 0.5, 0.5, 0.5]], "relaxed_in": "r²SCAN", "starting_structure": "a guess, made by putting other elements into a known structure and scaling its cell"}, "values": {"band_gap_eV": 0.0, "sizes_of_the_largest_moments_within_atomic_spheres_μB": {"Ni": 0.82}}, "ground_state": {"method": "r²SCAN", "program": "dft", "energy_above_hull_meV_per_atom": 130, "band_gap_eV": 0.0, "band_gap_with_spin_orbit_eV": 0.0, "magnetic_order": "ferromagnetic", "kind_of_order_is_decided_in_this_method": false}, "notes_on_the_results": {"notes": ["It isn't counted as a half-metal in HSE06: the minority spin has a gap of 0.49 eV, but the Fermi level lies at or beyond its upper edge.", "HSE06's run for the gap ends with other moments than the ground state's: the net moment per formula unit goes from 0.30 to 3.96 μB and the moment on one Ni goes from 0.11 to 0.82 μB.", "The remaining notes are on the crystal's structure and ground state.", "The magnetic order is undecided, since the lowest states are too close to rank with confidence. DFT often gives a metal weak moments that the real one lacks, so this one's may not be real."]}, "run_times": {"this_property": ["HSE06 single point with band energies (8 atoms, 144 k-points, bands at 2 k-points, spin-polarised): 44 s on 16 vCPUs (AMD EPYC)."]}}